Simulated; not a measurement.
{"formula": "MnO2", "space_group": "R-3m", "property": "effective masses", "method": {"name": "r²SCAN+U+rVV10 without spin–orbit coupling or phonons, as the bare bands' conductivity masses, averaged over each edge's carriers at 300 K", "program": "The DFT code and BoltzTraP2 26.3.1"}, "notes": ["A carrier's mass is the harmonic mean over directions.", "The distance to the next band is the least at one k-point, among the states within 0.1 eV of the edge.", "A density-of-states mass is that of one band with both spins which would hold as many carriers.", "The moments are held in their order, which a real crystal may have lost at 300 K. Another order, even of nearly the same energy, can halve or double a heavy mass.", "These masses can depend strongly on the U, and with the same U two codes differed by a quarter in one of our tests. Real carriers in such a crystal may hop as small polarons, which are left out.", "Coordinates of k are in the reciprocal axes of the conventional cell.", "The remaining notes are on the crystal's structure and ground state.", "In our tests on oxides, the gap in r²SCAN with a U missed measured ones by 0.5 eV on average, and was about as often too wide as too narrow.", "r²SCAN+U+rVV10 can choose the wrong magnetic order, or give one to a crystal that really has none."], "caution": "Some of these results are doubtful; see the notes after them.", "values": {"electron_mass_mₑ": 0.98, "electron_masses_by_direction_mₑ": {"in the ab plane": 0.85, "along c": 1.4}, "electron_density_of_states_mass_mₑ": 2.0, "effective_density_of_conduction_states_at_300_K_per_cm3": 7.3e+19, "conduction_bottom_at": "near k = (0.3, 0, 0.94)", "distance_to_the_next_conduction_band_of_its_spin_eV": 1.07, "distance_to_the_conduction_bottom_of_the_other_spin_eV": 0.63, "hole_mass_mₑ": 3.8, "hole_masses_by_direction_mₑ": {"in the ab plane": 2.8, "along c": 18}, "hole_density_of_states_mass_mₑ": 13, "effective_density_of_valence_states_at_300_K_per_cm3": 1.2e+21, "valence_top_at": "near k = (0.14, 0, 1)", "distance_to_the_next_valence_band_of_its_spin_eV": 0.48, "distance_to_the_valence_top_of_the_other_spin_eV": 0.17}, "structure": {"cell": {"a": 2.865, "c": 13.233}, "sites": [["Mn", "3a", 0, 0, 0], ["O", "6c", 0, 0, 0.2619]], "relaxed_in": "r²SCAN+U+rVV10 (U = 1.7 eV on Mn)", "starting_structure": "a calculated one from the Open Quantum Materials Database"}, "ground_state": {"method": "r²SCAN+U+rVV10", "program": "dft", "energy_above_hull_meV_per_atom": 71, "magnetic_order": "ferromagnetic", "kind_of_order_is_decided_in_this_method": false}, "notes_on_the_results": {"notes": ["HSE06 puts the valence top near k = (0.14, 0, 0.25), so the holes' masses may differ from these.", "The remaining notes are on the crystal's structure and ground state.", "The crystal's relaxation began in space group C2/m with 3 atoms in the primitive cell, and ended within 0.03 Å of the higher symmetry of space group R-3m.", "The crystal lies 71 meV per atom above another structure of this formula, a measured one (COD 1514234) in space group P4_2/mnm.", "The magnetic order is undecided, since the lowest states are too close to rank with confidence.", "The gap depends on the order: in r²SCAN+U+rVV10 and on the same k-points, another state, with opposed spins and no net moment, has a gap that is 0.24 eV wider."], "on_the_method": {"known_error": "We have no test on magnets or on bands as narrow as its holes', whose masses depend strongly on the functional and the U, and whose real carriers often hop as small polarons."}}, "run_times": {"this_property": ["r²SCAN+U+rVV10 single point with band energies, 6 runs (3 atoms, 1,350 k-points, spin-polarised): from 6 s (bands at 2 k-points) to 16 s (bands at 320 k-points) on 4 vCPUs (Intel Xeon), summing to 71 s.", "BoltzTraP2, band interpolation and Boltzmann transport (3 atoms, 3 bands, 685 irreducible k-points): 16 s on 4 vCPUs (AMD EPYC).", "Together these used 5.8 vCPU-minutes."]}}